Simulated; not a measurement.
{"series": "Ions by the loss of X from Zn(O2CH)X, in the gas", "what_changes": "the ligand X", "about": "These values are gathered from the members' own records, and the series may have further members that aren't given here. A pair of members is compared in the methods that have both. The methods disagree on it if two put it in opposite orders, each by more than any stated margin, and it's otherwise too close to tell if one is within that margin. Signs are counted likewise. A percentage is null where the mean size is within the margin. Agreement between methods doesn't show that they're right.", "quantities": [{"quantity": "the threshold at 0 K of dissociative attachment, with the electron on what is lost, in eV", "methods_and_checks": ["A threshold is the least energy that an electron has to bring for the parts at rest, with no barrier or resonance calculated, and a negative one means that the step gives out energy. Single points in PySCF, in a triple-zeta basis with diffuse functions (quadruple zeta for CCSD(T)), on ωB97X-D3(BJ) structures, with a shared spin–orbit shift and, unless the value is vertical, zero-point energy. A member may never have been made. Each ion has the lowest form that any start reached. Other isomers weren't searched for, and may lie lower. Thresholds of attachment aren't checked against measurements."], "members": [{"member": "e⁻ + ZnMe(O2CH) → Zn(O2CH) + CH3⁻ (X = Me)", "ωB97M-V": 3.11, "PBE0-D3(BJ)": 3.1, "r²SCAN-D4": 3.04, "B2GP-PLYP-D3(BJ)": 3.11, "CCSD(T)": 3.17}, {"member": "e⁻ + ZnCl(O2CH) → Zn(O2CH) + Cl⁻ (X = Cl)", "ωB97M-V": 0.83, "PBE0-D3(BJ)": 0.81, "r²SCAN-D4": 0.78, "B2GP-PLYP-D3(BJ)": 0.82, "CCSD(T)": 0.96}, {"member": "e⁻ + Zn(O2CH)2 → Zn(O2CH) + O2CH⁻ (X = O2CH, formato)", "ωB97M-V": 1.05, "PBE0-D3(BJ)": 0.95, "r²SCAN-D4": 0.97, "B2GP-PLYP-D3(BJ)": 1.0, "CCSD(T)": 1.24}], "agreement": {"margin": 0.05, "all methods": {"on_each_member's_sign": {"agree": 3, "disagree": 0}, "on_each_pair's_order": {"agree": 3, "disagree": 0}}, "PBE0-D3(BJ) against ωB97M-V": {"on_each_member's_sign": {"agree": 3, "disagree": 0}, "on_each_pair's_order": {"agree": 3, "disagree": 0}, "mean_difference": -0.0433, "mean_absolute_difference_as_percent_of_the_mean_size": 2.6, "mean_absolute_difference_in_changes_between_members_as_percent_of_their_mean_size": 3.9}, "r²SCAN-D4 against ωB97M-V": {"on_each_member's_sign": {"agree": 3, "disagree": 0}, "on_each_pair's_order": {"agree": 3, "disagree": 0}, "mean_difference": -0.0667, "mean_absolute_difference_as_percent_of_the_mean_size": 4.0, "mean_absolute_difference_in_changes_between_members_as_percent_of_their_mean_size": 1.3}, "B2GP-PLYP-D3(BJ) against ωB97M-V": {"on_each_member's_sign": {"agree": 3, "disagree": 0}, "on_each_pair's_order": {"agree": 3, "disagree": 0}, "mean_difference": -0.02, "mean_absolute_difference_as_percent_of_the_mean_size": 1.2, "mean_absolute_difference_in_changes_between_members_as_percent_of_their_mean_size": 2.2}, "CCSD(T) against ωB97M-V": {"on_each_member's_sign": {"agree": 3, "disagree": 0}, "on_each_pair's_order": {"agree": 3, "disagree": 0}, "mean_difference": 0.127, "mean_absolute_difference_as_percent_of_the_mean_size": 7.6, "mean_absolute_difference_in_changes_between_members_as_percent_of_their_mean_size": 5.7}}}, {"quantity": "the threshold at 0 K of dissociative ionisation, in eV", "methods_and_checks": ["A threshold is the least energy that an electron has to bring for the parts at rest, with no barrier or resonance calculated, and a negative one means that the step gives out energy. Single points in PySCF, in a triple-zeta basis with diffuse functions (quadruple zeta for CCSD(T)), on ωB97X-D3(BJ) structures, with a shared spin–orbit shift and, unless the value is vertical, zero-point energy. A member may never have been made. Each ion has the lowest form that any start reached. Other isomers weren't searched for, and may lie lower. The check that follows covers only the members that are marked as within it. On 16 measured thresholds of dissociative ionisation (of halomethanes, three hydrides and three carbonyls), ωB97M-V is off by a mean of 0.25 eV (2.1%), which passes the limit of 3% that was set beforehand, as do its trends."], "members": [{"member": "e⁻ + ZnMe(O2CH) → Zn(O2CH)⁺ + CH3 + 2 e⁻ (X = Me)", "ωB97M-V": 11.41, "PBE0-D3(BJ)": 11.35, "r²SCAN-D4": 11.34, "B2GP-PLYP-D3(BJ)": 11.34, "CCSD(T)": 11.44}, {"member": "e⁻ + ZnCl(O2CH) → Zn(O2CH)⁺ + Cl + 2 e⁻ (X = Cl)", "ωB97M-V": 12.66, "PBE0-D3(BJ)": 12.65, "r²SCAN-D4": 12.79, "B2GP-PLYP-D3(BJ)": 12.61, "CCSD(T)": 12.7}, {"member": "e⁻ + Zn(O2CH)2 → Zn(O2CH)⁺ + O2CH + 2 e⁻ (X = O2CH, formato)", "ωB97M-V": 12.8, "PBE0-D3(BJ)": 12.61, "r²SCAN-D4": 12.61, "B2GP-PLYP-D3(BJ)": 12.9, "CCSD(T)": 13.03}], "agreement": {"margin": 0.05, "all methods": {"on_each_member's_sign": {"agree": 3, "disagree": 0}, "on_each_pair's_order": {"agree": 2, "disagree": 1}}, "PBE0-D3(BJ) against ωB97M-V": {"on_each_member's_sign": {"agree": 3, "disagree": 0}, "on_each_pair's_order": {"agree": 2, "disagree": 0, "too_close_to_tell": 1}, "mean_difference": -0.0867, "mean_absolute_difference_as_percent_of_the_mean_size": 0.7, "mean_absolute_difference_in_changes_between_members_as_percent_of_their_mean_size": 12.9}, "r²SCAN-D4 against ωB97M-V": {"on_each_member's_sign": {"agree": 3, "disagree": 0}, "on_each_pair's_order": {"agree": 2, "disagree": 1}, "mean_difference": -0.0433, "mean_absolute_difference_as_percent_of_the_mean_size": 1.1, "mean_absolute_difference_in_changes_between_members_as_percent_of_their_mean_size": 23.0}, "B2GP-PLYP-D3(BJ) against ωB97M-V": {"on_each_member's_sign": {"agree": 3, "disagree": 0}, "on_each_pair's_order": {"agree": 3, "disagree": 0}, "mean_difference": -0.00667, "mean_absolute_difference_as_percent_of_the_mean_size": 0.6, "mean_absolute_difference_in_changes_between_members_as_percent_of_their_mean_size": 12.2}, "CCSD(T) against ωB97M-V": {"on_each_member's_sign": {"agree": 3, "disagree": 0}, "on_each_pair's_order": {"agree": 3, "disagree": 0}, "mean_difference": 0.1, "mean_absolute_difference_as_percent_of_the_mean_size": 0.8, "mean_absolute_difference_in_changes_between_members_as_percent_of_their_mean_size": 14.4}}}, {"quantity": "the threshold at 0 K of dissociative attachment, with the electron on what remains, in eV", "methods_and_checks": ["A threshold is the least energy that an electron has to bring for the parts at rest, with no barrier or resonance calculated, and a negative one means that the step gives out energy. Single points in PySCF, in a triple-zeta basis with diffuse functions (quadruple zeta for CCSD(T)), on ωB97X-D3(BJ) structures, with a shared spin–orbit shift and, unless the value is vertical, zero-point energy. A member may never have been made. Each ion has the lowest form that any start reached. Other isomers weren't searched for, and may lie lower. Thresholds of attachment aren't checked against measurements."], "members": [{"member": "e⁻ + ZnMe(O2CH) → Zn(O2CH)⁻ (rearranged) + CH3 (X = Me)", "note": "Zn(O2CH)⁻ has 1 stretched or broken Zn–O bond (3.23 Å). So this value isn't comparable with an intact ion's.", "ωB97M-V": 1.2, "PBE0-D3(BJ)": 1.13, "r²SCAN-D4": 1.07, "B2GP-PLYP-D3(BJ)": 1.12, "CCSD(T)": 1.31}, {"member": "e⁻ + ZnCl(O2CH) → Zn(O2CH)⁻ (rearranged) + Cl (X = Cl)", "note": "Zn(O2CH)⁻ has 1 stretched or broken Zn–O bond (3.23 Å). So this value isn't comparable with an intact ion's.", "ωB97M-V": 2.45, "PBE0-D3(BJ)": 2.43, "r²SCAN-D4": 2.51, "B2GP-PLYP-D3(BJ)": 2.38, "CCSD(T)": 2.57}, {"member": "e⁻ + Zn(O2CH)2 → Zn(O2CH)⁻ (rearranged) + O2CH (X = O2CH, formato)", "note": "Zn(O2CH)⁻ has 1 stretched or broken Zn–O bond (3.23 Å). So this value isn't comparable with an intact ion's.", "ωB97M-V": 2.58, "PBE0-D3(BJ)": 2.39, "r²SCAN-D4": 2.34, "B2GP-PLYP-D3(BJ)": 2.67, "CCSD(T)": 2.91}], "agreement": {"margin": 0.05, "all methods": {"on_each_member's_sign": {"agree": 3, "disagree": 0}, "on_each_pair's_order": {"agree": 2, "disagree": 1}}, "PBE0-D3(BJ) against ωB97M-V": {"on_each_member's_sign": {"agree": 3, "disagree": 0}, "on_each_pair's_order": {"agree": 2, "disagree": 0, "too_close_to_tell": 1}, "mean_difference": -0.0933, "mean_absolute_difference_as_percent_of_the_mean_size": 4.5, "mean_absolute_difference_in_changes_between_members_as_percent_of_their_mean_size": 12.3}, "r²SCAN-D4 against ωB97M-V": {"on_each_member's_sign": {"agree": 3, "disagree": 0}, "on_each_pair's_order": {"agree": 2, "disagree": 1}, "mean_difference": -0.103, "mean_absolute_difference_as_percent_of_the_mean_size": 6.9, "mean_absolute_difference_in_changes_between_members_as_percent_of_their_mean_size": 21.7}, "B2GP-PLYP-D3(BJ) against ωB97M-V": {"on_each_member's_sign": {"agree": 3, "disagree": 0}, "on_each_pair's_order": {"agree": 3, "disagree": 0}, "mean_difference": -0.02, "mean_absolute_difference_as_percent_of_the_mean_size": 3.9, "mean_absolute_difference_in_changes_between_members_as_percent_of_their_mean_size": 12.3}, "CCSD(T) against ωB97M-V": {"on_each_member's_sign": {"agree": 3, "disagree": 0}, "on_each_pair's_order": {"agree": 3, "disagree": 0}, "mean_difference": 0.187, "mean_absolute_difference_as_percent_of_the_mean_size": 9.0, "mean_absolute_difference_in_changes_between_members_as_percent_of_their_mean_size": 15.9}}}]}